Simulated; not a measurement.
{"formula": "La2Ni7", "space_group": "P6_3/mmc", "property": "relaxed structure and formation energy", "method": {"name": "r²SCAN", "program": "dft", "known_error": "On magnetic metals in our tests, it missed measured formation enthalpies by 0.08 eV per atom and volumes by 2% on average. Its competing phases and elements may have used any of our builds. Put on one zero, their energies agreed within 0.13 meV per atom in nine of ten, but about one magnetic run in fifty ended in another state."}, "notes": ["A learned potential took the relaxation's first steps, and DFT finished it. No distortion of lower symmetry was looked for, except any that an order of spins or orbitals brings, so the crystal may be unstable against one.", "The hull is built from a list of measured and predicted phases of these elements, in the same method. Most of those were relaxed by a learned potential and then loosely by DFT, which in a few left the potential's cell as it was.", "In our tests the cohesive energies of 22 transition metals missed by 0.4 eV per atom on average, and a compound carries its elements' errors in proportion.", "The states at the Fermi level are averaged over about 0.1 eV.", "A label such as La1 counts that element's sites, in the structure's order.", "The formation energy is relative to double hcp La and ferromagnetic fcc Ni.", "r²SCAN can give a metal moments that are too large, or that the real one lacks, and can choose the wrong order."], "caution": "Some of these results are doubtful; see the notes after them.", "structure": {"cell": {"a": 4.99, "c": 24.479}, "sites": [["La", "4f", "1/3", "2/3", 0.0308], ["La", "4f", "1/3", "2/3", 0.174], ["Ni", "2a", 0, 0, 0], ["Ni", "4e", 0, 0, 0.1693], ["Ni", "4f", "1/3", "2/3", 0.6684], ["Ni", "6h", 0.833, 0.666, 0.25], ["Ni", "12k", 0.1659, 0.3318, 0.5881]], "relaxed_in": "r²SCAN", "before_relaxation": {"source": "a measured one from the Crystallography Open Database", "space_group": "P6_3/mmc", "cell": {"a": 5.058, "c": 24.71}, "sites": [["La", "4f", "1/3", "2/3", 0.035], ["La", "4f", "1/3", "2/3", 0.175], ["Ni", "2a", 0, 0, 0], ["Ni", "4e", 0, 0, 0.167], ["Ni", "4f", "1/3", "2/3", 0.667], ["Ni", "6h", 0.833, 0.666, 0.25], ["Ni", "12k", 0.167, 0.334, 0.588]]}}, "values": {"formation_energy_eV_per_atom": -0.257, "energy_above_hull_meV_per_atom": 0, "cohesive_energy_eV_per_atom": 4.75, "band_gap_eV": 0.0, "states_at_fermi_level_per_eV_per_atom": 0.68, "unenhanced_sommerfeld_coefficient_mJ_per_K2_per_mol_of_atoms": 1.6, "density_g_per_cm3": 8.66, "volume_Å3_per_atom": 14.66, "magnetic_order": "ferromagnetic", "kind_of_order_is_decided_in_this_method": false, "net_moment_μB_per_formula_unit": 1.34, "dimensions_of_bonding": 3, "is_polar": false, "nearest_neighbours_Å": {"Ni–Ni": 2.44, "La–Ni": 2.86}, "neighbours": {"La1": "12 Ni (6 at 2.86, 3 at 2.98 and 3 at 3.25 Å) and 4 La (3 at 3.25 and 1 at 3.50 Å)", "La2": "18 Ni (6 at 2.88, 6 at 3.11 and 6 at 3.26 Å) and 2 La at 3.50 and 3.72 Å", "Ni1": "6 Ni at 2.59 Å and 6 La at 2.98 Å [icosahedron]", "Ni2 and Ni3": "9 Ni (6 at 2.44 to 2.46 and 3 at 2.88 Å) and 3 La at 2.88 Å", "Ni4": "8 Ni at 2.45 to 2.50 Å and 4 La at 3.11 Å [icosahedron]", "Ni5": "7 Ni at 2.44 to 2.59 Å and 5 La (2 at 2.86, 1 at 3.25 and 2 at 3.26 Å) [icosahedron]"}, "lowest_mixture_of_other_formulas": [{"formula": "La5Ni19", "space_group": "R-3m", "share_of_atoms": 0.855, "formation_energy_eV_per_atom": -0.252, "structure_is_by_analogy": true}, {"formula": "La7Ni16", "space_group": "I-42m", "share_of_atoms": 0.145, "formation_energy_eV_per_atom": -0.278, "structure_is_from": "the Materials Project"}], "energy_above_that_mixture_meV_per_atom": -1}, "measured": ["Measured at an unlisted temperature: a = 5.058 Å and c = 24.710 Å (Journal of the Less-Common Metals 22, 419, 1970; COD 1523332). The relaxed volume is 3.6% smaller. In the measured cell, the relaxed fractional coordinates put every atom within 0.11 Å of its measured place.", "The measured magnetic order is antiferromagnetic, with k = (0, 0, 1), at 4 K, by neutron diffraction, on a single crystal (Wilde et al., arXiv:2203.06341, 2022).", "The measured Néel temperature is 62.3 K, into an incommensurate phase, by neutron diffraction, on a single crystal (Wilde et al., arXiv:2203.06341, 2022).", "The measured direction of the moments is along c, at 4 K, by neutron diffraction, on a single crystal (Wilde et al., arXiv:2203.06341, 2022).", "A real order can be non-collinear, or repeat over a longer distance than any of the few arrangements that are calculated.", "Measured: density 8.345 g/cm³ (Ce2Ni7 type, single crystal, 293 K, X-ray density, single-crystal X-ray diffraction).", "Measured: density 8.36 g/cm³ (Ce2Ni7 type, X-ray density, X-ray powder diffraction).", "Measured: formation enthalpy -216 kJ/mol, or -0.249 eV/atom.", "Measured: saturation moment per atom 0.06778 μB (polycrystal, in a saturating field, 5 K, magnetisation to 9 T).", "Measured: saturation moment per atom 0.08556 μB (in a saturating field, 4.2 K, magnetisation extrapolated from high field).", "Measured: volume 15.12 Å³/atom (diffraction).", "Measured: volume 15.21 Å³/atom (diffraction)."], "notes_on_the_results": {"notes": ["Another structure of this formula, one from the Materials Project in space group R-3m, is level with the crystal, and has nearly the same volume.", "The relaxed crystal is itself among the listed phases, one from the Materials Project, and the Materials Project or the COD lists a sample in its space group.", "The magnetic order is undecided, since the lowest states are too close to rank with confidence."]}, "run_times": {"relaxation_and_ground_state": ["The learned potential PET-OMat, first guess at the structure, which DFT may not use (36 atoms): 12 s on 4 vCPUs (AMD EPYC).", "r²SCAN single point (36 atoms, 25 k-points, spin-polarised): 36 s on 4 vCPUs (AMD EPYC).", "r²SCAN single point, 83 runs: from 16 s (36 atoms, 128 k-points, light settings) to 7.3 min (36 atoms, 128 k-points, spin-polarised, light settings) on 16 vCPUs, summing to 2.3 h.", "r²SCAN relaxation (36 atoms, 128 k-points, spin-polarised, 4 steps): 58 s on 16 vCPUs (AMD EPYC).", "r²SCAN single point, 4 runs (36 atoms, 128 k-points, spin-polarised, light settings): 4.3 to 25 min each on 16 vCPUs, summing to 46 min.", "r²SCAN single point with band energies (36 atoms, 200 k-points, bands at 66 k-points, spin-polarised): 2.0 min on 16 vCPUs (AMD EPYC).", "Together these used 50 vCPU-hours."]}}